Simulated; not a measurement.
{"formula": "Ga2O3", "space_group": "P6_3/mmc", "property": "electric field gradients and quadrupole couplings", "method": {"name": "r²SCAN", "program": "dft", "known_error": "In our tests on 74 crystals, 83 quadrupole couplings of various elements lay typically 10% from the measured ones, and within 25% four times in five, though small ones can be far off."}, "notes": ["The gradients are for atoms at rest. Vzz is the tensor's principal value of largest size. A coupling is the size of eQVzz/h, for the isotope's tabulated quadrupole moment Q (Stone, IAEA, INDC(NDS)-0833, 2021). A site's number counts its element's sites in the structure's order.", "The remaining notes are on the crystal's structure and ground state.", "The gap in r²SCAN is typically 20 to 30% too narrow, by our tests."], "caution": "The crystal's structure or ground state is in some doubt; see the notes after the results.", "structure": {"cell": {"a": 3.144, "c": 11.899}, "sites": [["Ga", "2a", 0, 0, 0], ["Ga", "2c", "1/3", "2/3", 0.25], ["O", "2b", 0, 0, 0.25], ["O", "4f", "1/3", "2/3", 0.0808]], "relaxed_in": "r²SCAN", "starting_structure": "a calculated one from the Alexandria database"}, "values": {"sites": {"Ga1": {"Vzz_1e21_V_per_m2": 4.8, "asymmetry": 0.0, "Vzz_axis": "along c", "isotope": "69Ga", "quadrupole_coupling_size_MHz": 19.8, "highest_NQR_line_MHz": 9.92}, "Ga2": {"Vzz_1e21_V_per_m2": 1.68, "asymmetry": 0.0, "Vzz_axis": "along c (towards a neighbouring O)", "isotope": "69Ga", "quadrupole_coupling_size_MHz": 6.94, "highest_NQR_line_MHz": 3.47}, "O1": {"Vzz_1e21_V_per_m2": -11.9, "asymmetry": 0.0, "isotope": "17O", "quadrupole_coupling_size_MHz": 7.35, "highest_NQR_line_MHz": 2.21}, "O2": {"Vzz_1e21_V_per_m2": -0.46, "asymmetry": 0.0, "isotope": "17O", "quadrupole_coupling_size_MHz": 0.287, "highest_NQR_line_MHz": 0.086}}}, "ground_state": {"method": "r²SCAN", "program": "dft", "energy_above_hull_meV_per_atom": 82, "magnetic_order": "none"}, "notes_on_the_results": {"notes": ["By Löwdin's projections, Ga1's p orbital along the axis of Vzz holds 0.38 electrons, and the two across it 0.42 each on average; Ga2's p orbital along the axis of Vzz holds 0.45 electrons, and the two across it 0.40 each on average. These counts move charge from anions to cations, so they compare only between sites with like neighbours, and to about 0.03 electron. In our tests an imbalance of under 0.2 electron followed the gradient poorly.", "The remaining notes are on the crystal's structure and ground state.", "The crystal lies 82 meV per atom above another structure of this formula, a measured one (COD 2004987) in space group C2/m."]}, "run_times": {"this_property": ["r²SCAN single point with electric field gradients (10 atoms, 576 k-points): 8 s on 4 vCPUs (AMD EPYC).", "r²SCAN single point (10 atoms, 576 k-points): 8 s on 4 vCPUs (AMD EPYC).", "Together these used 64 vCPU-seconds."]}}